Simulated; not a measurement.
{"formula": "Ti2Ni2InBi", "space_group": "I-42d", "property": "refractive index and optical absorption", "method": {"name": "r²SCAN with spin–orbit coupling, by independent particles, with the shift that would give HSE06's gap without the coupling, and without excitons, local fields or phonons", "program": "dft", "known_error": "In our tests it missed 15 measured gaps of compounds of Tl, Pb or Bi by 0.4 eV on average, mostly too low, and eight refractive indices were 4% too high."}, "notes": ["Each transition is smeared by 0.1 eV, which limits how well an onset is placed.", "The onsets share the error of HSE06's gap. In our tests on eight compounds of Cr, Fe, Co or Ni without moments, HSE06's gap was always wider than the measured one, by 0.5 to 2.3 eV, about as much as it lay above plain r²SCAN's.", "The remaining notes are on the crystal's structure and ground state.", "Without spin–orbit coupling, the gap in r²SCAN of a compound of Pb, Bi or Po can be far wider than the real one, as it is in PbTe and Bi₂Te₃."], "structure": {"cell": {"a": 5.971, "c": 11.973}, "sites": [["Ti", "8c", 0, 0, 0.2436], ["Ni", "8d", 0.2489, 0.25, 0.125], ["In", "4a", 0, 0, 0], ["Bi", "4b", 0, 0, 0.5]], "relaxed_in": "r²SCAN", "starting_structure": "a calculated one from the Open Quantum Materials Database"}, "values": {"refractive_index_at_long_wavelengths": 4.93, "electronic_permittivity": 24.3, "refractive_index_at_589_nm": 4.47, "refractive_index_at_589_nm_by_polarisation": {"across c": 4.52, "along c": 4.36}, "birefringence_at_long_wavelengths": 0.013, "birefringence_at_589_nm": 0.169, "abbe_number": null, "onset_of_direct_absorption_at_1_per_μm_eV": 0.89, "onset_above_band_gap_eV": 0.38, "onset_of_direct_absorption_at_10_per_μm_eV": 1.21, "direct_absorption_at_589_nm_per_μm": 66, "efficiency_of_an_ideal_solar_cell_0.5_μm_thick_by_direct_absorption_percent": 12.0}, "ground_state": {"method": "r²SCAN", "program": "dft", "energy_above_hull_meV_per_atom": 0, "magnetic_order": "none"}, "notes_on_the_results": {"notes": ["Every transition is moved up by 0.05 eV, which without the coupling would make the least direct gap 0.52 eV, as in HSE06. The coupling narrows r²SCAN's least direct gap by 0.01 eV, to 0.46 eV, which the shift makes 0.51 eV. It narrows r²SCAN's band gap by 0.01 eV, and the same change turns the 0.52 eV in HSE06 into 0.51 eV.", "Direct absorption that is under 1 per μm, but can still matter in a thick piece, begins at the least direct gap of 0.51 eV.", "Up to 8 eV, the mean ε₂, smoothed, has peaks of 32 at 1.7 eV and 18 at 3.9 eV.", "Light of 589 nm lies above the direct gap, so the index there is the real part of a complex one, which we haven't tested and which can change fast with the wavelength. The mean index doesn't rise from 656 nm to 486, where it is 4.84 and 3.52, so it has no Abbe number.", "Sunlight (AM1.5G) offers 66.4 mA/cm² above the band gap of 0.51 eV, of which a film 500 nm thick on a mirror, with no reflection at its front, absorbs 52.9. With only the radiative loss of a perfect absorber with that gap, a film's efficiency would be 12.0%.", "Without the coupling, by the same functional and shift, absorption would reach 1 per μm at 0.89 eV, which is 0.37 eV above its band gap of 0.52 eV; at 589 nm the absorption would be 65 per μm and the index 4.48; a film's efficiency would be 12.2%."]}, "run_times": {"this_property": ["r²SCAN single point (12 atoms, 75 k-points): 13 s on 4 vCPUs (AMD EPYC).", "HSE06 single point with band energies (12 atoms, 75 k-points, bands at 6 k-points): 59 s on 16 vCPUs (AMD EPYC).", "r²SCAN+SOC single point with band energies (12 atoms, 75 k-points, with a search for the band edges over many further k-points): 27 s on 16 vCPUs (AMD EPYC).", "r²SCAN+SOC ground state and band symmetries (12 atoms, 6×6×6 k-mesh): 1.7 min on 16 vCPUs (AMD EPYC).", "r²SCAN+SOC single point with independent-particle optics (12 atoms, 245 k-points, 6,615-point k-mesh for the optics, 166 empty bands): 52 min on 32 vCPUs (AMD EPYC).", "r²SCAN single point with independent-particle optics (12 atoms, 245 k-points, 6,615-point k-mesh for the optics, 83 empty bands): 7.0 min on 16 vCPUs (AMD EPYC).", "r²SCAN single point with independent-particle optics (12 atoms, 147 k-points, 83 empty bands): 11 min on 4 vCPUs (AMD EPYC).", "Together these used 31 vCPU-hours."]}}